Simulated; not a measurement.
{"material": "amorphous SiO₂/largely crystalline HfO₂ with an oxide layer of Y, at 10.9×10¹⁴ cations/cm²", "family": "thinner and thicker dipole layers between amorphous silica and largely crystalline hafnia", "design": {"dopant": "Y", "codopant": null, "share": 50, "cations": 12}, "added_cations_1e14_per_cm2": {"Y": 10.88}, "method": "Learned potentials made this structure. NEP89 quenched the two films, and PET-MAD relaxed them, and then, with every mass set to 25 u, melted the middle of the stack at 5000 K, held it at 3200 K for 4.5 ps, cooled it to 1400 K in 9 ps and then to 100 K, and relaxed it. r²SCAN at 500 eV (PAW, Γ point, dipole correction) then relaxed it for up to 12 steps, towards 0.12 eV/Å. Atoms tagged 0 stayed where the potentials put them, and those tagged 2 moved as one body. The undoped stacks' and crystalline oxides' values were calculated beforehand in the DFT code, with the same PAW files. A threshold shift is the vacuum step of a blank, which is the same stack with a layer of HfO₂, less this stack's. The blank's layer has as many cations as this one. What HSE06 adds to the blank is taken from a blank with eight. No cell was tested for whether bonds still join the silica to the hafnia.", "check_against_measurements": "At this dose the method failed its check. With La, Al and Y, mean shifts from the blank were 0.37 V off, where predicting no shift gives 0.29, though the three came out in the measured order. From the stack with no layer, which wasn't the check's zero, they were 0.20 V off. The measured values were interpolated or scaled from other doses, and the other elements and quantities are unchecked at this one. Measured with Y alone, in other stacks: −0.14 V for 0.1 nm of its oxide, and −0.22 V for 0.7 nm (Zheng et al., IEEE Transactions on Electron Devices, 2022).", "limits": "There is no silicon channel, gate metal or fixed charge, and the layer was put at the interface by hand. The potentials have no explicit long-range electrostatics. PET-MAD's energies favour large dipoles more than r²SCAN's do, so it probably exaggerates differences between layers. The slab's free faces can set its gap. The melt's height is fixed by an assumed volume for each oxide, which the added thickness mostly repeats.", "note": "This is one small glass. Its step scatters from glass to glass by 0.6 to 1.2 V, depending on the layer, so only the mean of many is a prediction. A state's shares are as the DFT code divides it among the atoms, and another division would give other shares.", "zero_of_the_shifts": "The blank only adds HfO₂ to HfO₂, which should shift nothing, yet its vacuum step lies 0.41 ± 0.05 V from that of the stack with no layer, for an unknown cause. So the zero of these shifts is unsure by about that much, and those from the blank were mostly more negative than the measured ones.", "threshold_shift_of_all_cells_V": {"mean": -0.667, "standard_error": 0.079, "cells": 128, "mean_from_the_stack_with_no_layer": -0.257}, "r2SCAN": {"vacuum_step_hafnia_less_silica_eV": -0.598, "slab_gap_eV": 3.823, "highest_filled_state_shares": {"O": 0.94, "Si": 0.0, "Hf": 0.01, "Y": 0.06}, "lowest_empty_state_shares": {"O": 0.57, "Si": 0.1, "Hf": 0.08, "Y": 0.25}, "threshold_shift_V": -1.261, "largest_force_left_eV_per_angstrom": 0.432, "dopants": {"Y": {"effective_coordination_number": 5.23, "oxygen_bond_angstrom": 2.256, "share_of_its_oxygens_on_Si": 0.27, "share_of_its_oxygens_on_Hf": 0.61}}, "Si_O_Si_bridges": 43, "oxygens_on_one_Si": 10, "O_O_bonds": 0}, "structure_from_the_learned_potentials": {"cell_angstrom": [10.5, 10.5, 31.0], "elements": "O Si O O O O Si O O O Si O O Si O O Si Si Si O O Si O O O Si Si O Si O O O Si O O Si Si O O Si O Si O Si O O O O Si Si O O Si O O Si O O Si O O O O O O O Si O O O Si O O O Hf O O O O O Hf O O Hf O O Hf O O O Hf O O O Hf O O O Hf O Hf O O O O O O O O O O O Hf O O Hf Hf Hf O O Hf O O Hf Hf Hf Hf Hf Hf Hf O O O Hf Hf Hf O O O O O O Hf O O Y O O O O Y Y O Y O O O O O Y O O O Y O O Y O Y Y Y Y Y O", "tags": "010010001011001101110100101100110100100110001000000100100001011101101111112212221112112212212112212111222112122222112122222121222111111121111212111111111111111111111111111111", "positions_angstrom": [[7.891, 5.193, 6.577], [9.166, 3.132, 9.966], [6.822, 0.282, 8.307], [1.609, 0.13, 8.258], [1.931, 1.541, 10.524], [0.536, 1.276, 6.136], [8.693, 3.921, 7.241], [8.406, 7.182, 8.278], [1.273, 8.973, 11.95], [0.491, 7.145, 8.171], [9.848, 5.407, 11.813], [7.911, 2.051, 10.075], [2.058, 3.404, 5.627], [9.74, 7.282, 9.217], [10.107, 6.173, 10.384], [6.941, 9.002, 10.269], [4.563, 2.6, 8.516], [2.958, 5.577, 16.344], [2.341, 5.242, 11.636], [3.898, 9.098, 12.234], [5.439, 8.671, 8.01], [8.107, 8.278, 11.088], [3.94, 5.146, 5.489], [1.858, 6.798, 5.898], [2.636, 5.331, 10.054], [4.308, 0.776, 6.187], [6.163, 5.925, 11.444], [2.734, 6.66, 12.309], [6.03, 9.64, 9.161], [7.02, 7.79, 6.104], [6.384, 2.74, 14.438], [3.938, 1.326, 12.164], [7.302, 1.797, 8.573], [9.435, 8.584, 10.137], [4.41, 7.724, 5.743], [0.564, 7.515, 6.574], [2.637, 8.214, 11.655], [9.622, 7.086, 5.947], [4.414, 2.258, 5.438], [3.171, 2.341, 11.202], [8.418, 8.883, 12.543], [1.221, 1.483, 9.06], [6.127, 2.892, 8.614], [3.434, 6.524, 6.224], [6.054, 8.911, 15.38], [3.928, 3.719, 7.561], [5.436, 10.142, 5.83], [4.317, 1.161, 7.779], [8.194, 6.815, 6.698], [3.628, 3.622, 5.972], [8.135, 2.38, 7.289], [6.132, 3.677, 18.128], [0.884, 2.815, 6.556], [3.536, 6.479, 7.834], [10.222, 1.924, 9.579], [1.424, 10.497, 6.636], [8.848, 4.271, 8.802], [2.868, 0.084, 5.899], [5.616, 8.594, 6.394], [9.251, 3.903, 11.363], [0.703, 9.109, 6.317], [6.032, 0.198, 12.732], [2.949, 3.713, 12.094], [4.963, 10.414, 10.174], [10.112, 3.799, 6.468], [4.063, 2.809, 9.989], [3.633, 6.533, 9.475], [1.507, 2.741, 8.073], [5.085, 6.313, 10.19], [7.613, 6.718, 11.049], [4.749, 10.394, 11.824], [2.978, 7.918, 10.052], [2.864, 8.661, 17.997], [4.975, 8.799, 19.772], [10.087, 0.589, 24.032], [8.34, 9.973, 23.745], [10.029, 0.816, 21.786], [6.588, 9.651, 25.557], [8.338, 7.249, 23.553], [8.335, 2.0, 23.546], [6.569, 1.716, 18.114], [6.504, 8.497, 21.768], [8.646, 1.558, 13.182], [4.836, 8.504, 25.134], [8.001, 1.002, 19.629], [6.656, 0.75, 21.923], [1.336, 8.505, 25.138], [1.336, 4.727, 23.748], [7.799, 1.443, 16.567], [4.836, 9.974, 23.742], [8.336, 3.251, 25.132], [1.623, 3.738, 20.29], [8.337, 4.724, 23.746], [5.228, 0.815, 17.02], [6.511, 4.688, 20.05], [3.088, 1.958, 25.501], [3.091, 7.21, 25.51], [6.536, 5.966, 21.883], [6.587, 5.838, 24.036], [5.286, 0.911, 19.744], [8.179, 7.292, 21.482], [8.658, 8.97, 20.597], [4.834, 4.726, 23.746], [6.583, 7.21, 25.505], [6.586, 1.959, 25.499], [3.097, 4.346, 15.308], [1.305, 1.003, 19.697], [4.833, 7.251, 23.55], [4.907, 6.105, 19.798], [4.834, 2.0, 23.546], [10.083, 1.957, 25.504], [1.336, 9.975, 23.745], [3.086, 0.589, 24.03], [1.333, 7.253, 23.555], [8.017, 6.264, 19.759], [6.716, 9.827, 20.234], [8.338, 8.503, 25.136], [3.141, 4.949, 19.803], [3.085, 9.651, 25.558], [1.333, 2.002, 23.548], [4.835, 3.251, 25.131], [10.088, 9.65, 25.561], [10.084, 7.208, 25.514], [1.514, 7.421, 21.459], [10.086, 5.841, 24.039], [1.175, 2.094, 21.366], [1.335, 3.253, 25.134], [6.588, 0.588, 24.03], [3.085, 5.841, 24.038], [8.347, 7.517, 17.727], [10.097, 6.391, 21.768], [3.074, 6.025, 21.812], [3.111, 1.136, 21.784], [8.367, 2.247, 21.348], [4.825, 7.425, 21.359], [5.0, 2.002, 21.438], [6.586, 4.399, 25.559], [7.977, 4.836, 15.526], [9.959, 6.161, 17.87], [4.506, 3.591, 20.358], [6.626, 3.304, 21.592], [10.086, 4.398, 25.562], [1.159, 7.607, 18.066], [3.084, 4.399, 25.561], [1.05, 8.801, 20.098], [6.782, 2.401, 12.355], [0.057, 3.785, 15.149], [10.119, 8.836, 17.867], [9.286, 6.046, 13.154], [5.848, 6.554, 12.895], [9.992, 10.286, 19.505], [8.623, 2.784, 15.053], [1.508, 6.347, 19.698], [6.193, 0.545, 15.153], [7.173, 9.117, 18.337], [1.604, 6.53, 16.272], [0.875, 4.871, 12.236], [8.727, 7.624, 15.761], [2.982, 4.943, 17.858], [10.305, 0.037, 12.591], [3.15, 8.609, 21.604], [4.313, 6.456, 16.202], [6.624, 6.587, 17.336], [5.947, 4.819, 16.2], [1.08, 1.217, 13.665], [6.359, 4.339, 11.491], [5.128, 8.258, 17.335], [10.023, 3.357, 21.598], [10.074, 4.913, 19.92], [7.27, 7.658, 14.097], [3.038, 10.003, 19.83], [9.971, 5.85, 15.423], [1.723, 3.157, 14.106], [8.285, 3.638, 19.751]]}, "structure_after_r2SCAN": {"cell_angstrom": [10.5, 10.5, 31.0], "elements": "O Si O O O O Si O O O Si O O Si O O Si Si Si O O Si O O O Si Si O Si O O O Si O O Si Si O O Si O Si O Si O O O O Si Si O O Si O O Si O O Si O O O O O O O Si O O O Si O O O Hf O O O O O Hf O O Hf O O Hf O O O Hf O O O Hf O O O Hf O Hf O O O O O O O O O O O Hf O O Hf Hf Hf O O Hf O O Hf Hf Hf Hf Hf Hf Hf O O O Hf Hf Hf O O O O O O Hf O O Y O O O O Y Y O Y O O O O O Y O O O Y O O Y O Y Y Y Y Y O", "tags": "010010001011001101110100101100110100100110001000000100100001011101101111112212221112112212212112212111222112122222112122222121222111111121111212111111111111111111111111111111", "positions_angstrom": [[7.891, 5.193, 6.577], [9.224, 3.081, 9.889], [6.822, 0.282, 8.307], [1.609, 0.13, 8.258], [1.854, 1.54, 10.528], [0.536, 1.276, 6.136], [8.693, 3.921, 7.241], [8.406, 7.182, 8.278], [1.514, 8.62, 12.205], [0.491, 7.145, 8.171], [9.987, 5.32, 11.64], [7.971, 2.007, 10.029], [2.058, 3.404, 5.627], [9.74, 7.282, 9.217], [10.114, 6.064, 10.225], [6.979, 9.073, 10.278], [4.563, 2.6, 8.516], [3.563, 5.126, 15.849], [2.507, 5.085, 11.7], [4.153, 8.924, 12.252], [5.439, 8.671, 8.01], [8.076, 8.249, 11.099], [3.94, 5.146, 5.489], [1.858, 6.798, 5.898], [2.756, 5.169, 10.096], [4.308, 0.776, 6.187], [6.291, 5.704, 11.337], [3.127, 6.422, 12.381], [6.03, 9.64, 9.161], [7.02, 7.79, 6.104], [6.891, 2.519, 14.292], [3.663, 1.056, 12.208], [7.302, 1.797, 8.573], [9.469, 8.524, 10.218], [4.41, 7.724, 5.743], [0.564, 7.515, 6.574], [2.902, 7.966, 11.775], [9.622, 7.086, 5.947], [4.414, 2.258, 5.438], [3.147, 2.206, 11.196], [8.37, 8.748, 12.591], [1.221, 1.483, 9.06], [6.127, 2.892, 8.614], [3.434, 6.524, 6.224], [6.399, 8.613, 14.871], [3.928, 3.719, 7.561], [5.436, 10.142, 5.83], [4.317, 1.161, 7.779], [8.194, 6.815, 6.698], [3.628, 3.622, 5.972], [8.135, 2.38, 7.289], [6.732, 3.333, 17.499], [0.884, 2.815, 6.556], [3.536, 6.479, 7.834], [10.194, 1.871, 9.404], [1.424, 10.497, 6.636], [8.848, 4.271, 8.802], [2.868, 0.084, 5.899], [5.616, 8.594, 6.394], [9.474, 3.748, 11.319], [0.703, 9.109, 6.317], [6.066, 0.369, 12.462], [2.918, 3.506, 12.152], [4.865, 10.331, 10.11], [10.112, 3.799, 6.468], [4.118, 2.639, 10.036], [3.701, 6.394, 9.475], [1.507, 2.741, 8.073], [5.167, 6.138, 10.137], [7.574, 6.719, 10.969], [4.752, 10.33, 11.753], [3.079, 7.754, 10.14], [3.451, 8.37, 17.35], [5.564, 8.43, 19.133], [10.682, 0.146, 23.33], [8.934, 9.53, 23.043], [10.631, 0.392, 21.095], [7.182, 9.208, 24.855], [8.933, 6.807, 22.851], [8.93, 1.557, 22.844], [7.154, 1.357, 17.475], [7.127, 8.075, 21.083], [8.841, 1.011, 13.038], [5.431, 8.061, 24.432], [8.603, 0.603, 19.006], [7.233, 0.321, 21.238], [1.931, 8.062, 24.436], [1.93, 4.284, 23.046], [8.54, 0.956, 16.106], [5.431, 9.531, 23.04], [8.931, 2.808, 24.43], [2.214, 3.365, 19.676], [8.932, 4.282, 23.043], [5.85, 0.567, 16.322], [7.1, 4.277, 19.39], [3.682, 1.515, 24.799], [3.686, 6.767, 24.808], [7.13, 5.544, 21.185], [7.181, 5.396, 23.334], [5.877, 0.53, 19.06], [8.768, 6.852, 20.754], [9.242, 8.478, 19.762], [5.429, 4.283, 23.044], [7.178, 6.768, 24.803], [7.18, 1.516, 24.797], [3.856, 3.918, 14.814], [1.908, 0.654, 18.997], [5.428, 6.808, 22.848], [5.5, 5.728, 19.072], [5.429, 1.557, 22.843], [10.678, 1.514, 24.802], [1.931, 9.532, 23.043], [3.681, 0.146, 23.328], [1.928, 6.81, 22.853], [8.51, 5.881, 19.0], [7.315, 9.434, 19.571], [8.933, 8.06, 24.434], [3.736, 4.545, 19.177], [3.68, 9.208, 24.856], [1.928, 1.559, 22.846], [5.43, 2.808, 24.429], [10.683, 9.207, 24.859], [10.679, 6.765, 24.812], [2.112, 7.022, 20.774], [10.681, 5.398, 23.337], [1.771, 1.696, 20.692], [1.93, 2.81, 24.432], [7.183, 0.145, 23.328], [3.68, 5.398, 23.336], [8.991, 7.27, 17.119], [10.686, 5.968, 21.034], [3.685, 5.62, 21.132], [3.704, 0.718, 21.089], [8.967, 1.843, 20.676], [5.425, 7.021, 20.677], [5.597, 1.595, 20.754], [7.18, 3.956, 24.857], [8.771, 4.329, 15.081], [10.576, 5.876, 17.268], [5.109, 3.203, 19.718], [7.228, 2.876, 20.913], [10.68, 3.955, 24.859], [1.768, 7.291, 17.429], [3.679, 3.956, 24.859], [1.634, 8.431, 19.447], [7.178, 2.365, 12.239], [0.913, 3.462, 14.901], [10.766, 8.554, 17.195], [9.324, 5.981, 12.893], [6.051, 5.98, 12.905], [10.592, 9.946, 18.836], [9.523, 2.283, 14.731], [2.158, 5.985, 19.018], [6.988, 0.111, 14.552], [7.706, 8.81, 17.638], [2.262, 6.139, 15.695], [0.987, 5.027, 12.19], [9.511, 7.46, 15.174], [3.409, 4.337, 17.27], [10.396, -0.668, 13.08], [3.752, 8.198, 20.936], [4.909, 5.995, 15.901], [7.391, 6.412, 16.271], [6.553, 4.338, 15.54], [0.903, 0.808, 14.174], [6.652, 4.165, 11.163], [5.672, 7.907, 16.775], [10.62, 2.945, 20.917], [10.7, 4.506, 19.211], [7.627, 7.066, 14.04], [3.62, 9.635, 19.198], [10.593, 5.518, 14.859], [2.489, 2.3, 14.359], [8.891, 3.253, 19.077]]}, "run_times": ["melt and quench of 2 cells with the learned potential PET-MAD, 64 runs (174 atoms): 2,222 to 5,512 s each on 4 vCPUs (AMD EPYC, Intel Xeon).", "r²SCAN relaxation, 128 runs (174 atoms): 111 to 937 s each on 16 vCPUs (AMD EPYC, Intel Xeon).", "HSE06 single point, 4 runs (174 atoms): 446 to 554 s each on 16 vCPUs (AMD EPYC)."]}